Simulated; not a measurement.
{"series": "Capture at the (+1/0) level of Y_Al in α-Al₂O₃, alone and with a neighbouring defect", "what_changes": "the neighbour", "about": "These values are gathered from the members' own records, and the series may have further members that aren't given here. A pair of members is compared in the methods that have both. The methods disagree on it if two put it in opposite orders, each by more than any stated margin, and it's otherwise too close to tell if one is within that margin. Signs are counted likewise. A percentage is null where the mean size is within the margin. Agreement between methods doesn't show that they're right.", "quantities": [{"quantity": "the level above the valence band, in eV", "methods_and_checks": ["DFT, in supercells of 120 to 224 sites, with the screened hybrid HSE06, r²SCAN with 1/ε∞ of exact exchange (DD-r²SCAN), the middle-range hybrid HISS and plain r²SCAN. Each has its own band edges and its own curves, along the line between the two charges' minima. A small v is a vacancy. HSE06's levels passed their lab check, missing 55 measured ones, mostly in Si, Ge and GaN, by 0.13 eV on average (10% of the gap), while HISS's and r²SCAN's failed it. HSE06's differences within a host missed by 0.14 eV, nearly their own mean size, its only three in oxides were about 0.4 eV too shallow, and no gate oxide or silicon nitride was checked."], "members": [{"member": "Y_Al", "note": "It's outside the gap in r²SCAN.", "HSE06": 0.42, "DD-r²SCAN": 1.43, "HISS": 0.88, "r²SCAN": -0.07}, {"member": "Y_Al–v_Al", "note": "Its own record has further notes. The search for starts, in HSE06 or r²SCAN, met a state well under its own lowest Y_Al–v_Al(+1), at this charge or another, in which the host had rearranged further or another defect had formed. That state wasn't taken as a start. The search for starts, in HSE06 or r²SCAN, met a state well under its own lowest Y_Al–v_Al(0), at this charge or another, in which the host had rearranged further or another defect had formed. That state wasn't taken as a start.", "HSE06": 1.02, "DD-r²SCAN": 2.1, "HISS": 1.54, "r²SCAN": 0.39}, {"member": "Y_Al–v_O", "HSE06": 4.3, "DD-r²SCAN": 5.51, "HISS": 5.04, "r²SCAN": 3.6}, {"member": "C_Al–Y_Al", "note": "Its own record has further notes. In C_Al–Y_Al(0), C has left its site.", "HSE06": 4.69, "DD-r²SCAN": 5.65, "HISS": 5.29, "r²SCAN": 3.78}, {"member": "C_O–Y_Al", "note": "Its own record has further notes. The search for starts, in HSE06 or r²SCAN, met a state well under its own lowest C_O–Y_Al(+1), at this charge or another, in which the host had rearranged further or another defect had formed. That state wasn't taken as a start.", "HSE06": 3.12, "DD-r²SCAN": 3.98, "HISS": 3.64, "r²SCAN": 2.17}, {"member": "Y_Al–O_i", "note": "Its own record has further notes.", "HSE06": 1.22, "DD-r²SCAN": 2.15, "HISS": 1.65, "r²SCAN": 0.61}, {"member": "Mg_Al–Y_Al", "note": "It's outside the gap in r²SCAN.", "HSE06": 0.41, "DD-r²SCAN": 1.47, "HISS": 0.93}, {"member": "Si_Al–Y_Al", "note": "0 is never the stable charge.", "HSE06": 7.3, "DD-r²SCAN": 8.26, "HISS": 7.93, "r²SCAN": 6.46}, {"member": "Cl_O–Y_Al", "note": "0 is never the stable charge. It's outside the gap in r²SCAN.", "HSE06": 7.98, "DD-r²SCAN": 9.14, "HISS": 8.75, "r²SCAN": 7.18}, {"member": "Ca_Al–Y_Al", "note": "Its own record has further notes. The search for starts, in HSE06 or r²SCAN, met a state well under its own lowest Ca_Al–Y_Al(+1), at this charge or another, in which the host had rearranged further or another defect had formed. That state wasn't taken as a start.", "HSE06": 0.54, "DD-r²SCAN": 1.51, "HISS": 0.96, "r²SCAN": 0.02}, {"member": "Y_Al–Zn_Al", "HSE06": 0.68, "DD-r²SCAN": 1.73, "HISS": 1.19}, {"member": "Ga_Al–Y_Al", "note": "Its own record has further notes. It's outside the gap in r²SCAN.", "HSE06": 0.53, "DD-r²SCAN": 1.54, "HISS": 1.0, "r²SCAN": -0.03}, {"member": "Ge_Al–Y_Al", "note": "0 is never the stable charge.", "HSE06": 6.06, "DD-r²SCAN": 7.26, "HISS": 6.84, "r²SCAN": 5.22}, {"member": "Y_Al–Y_Al", "HSE06": 0.58, "DD-r²SCAN": 1.56, "HISS": 0.99, "r²SCAN": 0.08}, {"member": "Y_Al–Zr_Al", "HSE06": 5.98, "DD-r²SCAN": 6.98, "HISS": 6.59, "r²SCAN": 5.2}, {"member": "La_Al–Y_Al", "HSE06": 0.95, "DD-r²SCAN": 1.88, "HISS": 1.34, "r²SCAN": 0.45}, {"member": "Hf_Al–Y_Al", "HSE06": 6.47, "DD-r²SCAN": 7.51, "HISS": 7.14, "r²SCAN": 5.64}]}, {"quantity": "the mean of the two charges' relaxation energies, in eV", "methods_and_checks": ["DFT, in supercells of 120 to 224 sites, with the screened hybrid HSE06, r²SCAN with 1/ε∞ of exact exchange (DD-r²SCAN), the middle-range hybrid HISS and plain r²SCAN. Each has its own band edges and its own curves, along the line between the two charges' minima. A small v is a vacancy. These missed their lab check: 20 in HSE06, mostly in GaN, were too large by 0.17 eV on average (53% of their mean), as an offset and not a factor, though changes within a host were good to 28%."], "members": [{"member": "Y_Al", "note": "HSE06's, HISS's and r²SCAN's rest on an extended curve.", "HSE06": 1.46, "DD-r²SCAN": 1.68, "r²SCAN": 0.48}, {"member": "Y_Al–v_Al", "note": "Its own record has further notes.", "HSE06": 1.19, "DD-r²SCAN": 1.65, "HISS": 1.62, "r²SCAN": 0.71}, {"member": "Y_Al–v_O", "HSE06": 1.44, "DD-r²SCAN": 1.49, "HISS": 1.52, "r²SCAN": 1.4}, {"member": "C_Al–Y_Al", "note": "Its own record has further notes. In C_Al–Y_Al(0), C has left its site.", "DD-r²SCAN": 2.24, "HISS": 2.2, "r²SCAN": 2.03}, {"member": "C_O–Y_Al", "note": "Its own record has further notes.", "HSE06": 3.33, "DD-r²SCAN": 3.56, "HISS": 3.66, "r²SCAN": 3.08}, {"member": "Y_Al–O_i", "note": "Its own record has further notes. r²SCAN's rests on an extended curve.", "HSE06": 1.45, "DD-r²SCAN": 1.65, "HISS": 1.66, "r²SCAN": 1.14}, {"member": "Mg_Al–Y_Al", "note": "HSE06's, DD-r²SCAN's, HISS's and r²SCAN's rest on an extended curve.", "HSE06": 1.49, "DD-r²SCAN": 1.77, "HISS": 1.76, "r²SCAN": 0.44}, {"member": "Si_Al–Y_Al", "note": "0 is never the stable charge. HSE06's, DD-r²SCAN's, HISS's and r²SCAN's rest on an extended curve.", "DD-r²SCAN": 3.61, "HISS": 3.62}, {"member": "Cl_O–Y_Al", "note": "0 is never the stable charge. HSE06's, DD-r²SCAN's, HISS's and r²SCAN's rest on an extended curve.", "HSE06": 1.1, "DD-r²SCAN": 1.2, "HISS": 1.19, "r²SCAN": 1.06}, {"member": "Ca_Al–Y_Al", "note": "Its own record has further notes. HSE06's and HISS's rest on an extended curve.", "HSE06": 1.33, "DD-r²SCAN": 1.67, "HISS": 1.71, "r²SCAN": 0.52}, {"member": "Y_Al–Zn_Al", "HSE06": 1.17, "DD-r²SCAN": 1.53, "HISS": 1.5}, {"member": "Ga_Al–Y_Al", "note": "Its own record has further notes. HSE06's and r²SCAN's rest on an extended curve.", "DD-r²SCAN": 1.67, "HISS": 1.64, "r²SCAN": 0.92}, {"member": "Ge_Al–Y_Al", "note": "0 is never the stable charge. HSE06's and r²SCAN's rest on an extended curve.", "HSE06": 2.03, "DD-r²SCAN": 2.45, "HISS": 2.39, "r²SCAN": 1.95}, {"member": "Y_Al–Y_Al", "note": "HSE06's rests on an extended curve.", "HSE06": 1.31, "DD-r²SCAN": 1.59, "HISS": 1.56, "r²SCAN": 0.71}, {"member": "Y_Al–Zr_Al", "HSE06": 1.33, "DD-r²SCAN": 1.38, "HISS": 1.37, "r²SCAN": 1.32}, {"member": "La_Al–Y_Al", "HSE06": 1.29, "DD-r²SCAN": 1.59, "HISS": 1.58, "r²SCAN": 0.75}, {"member": "Hf_Al–Y_Al", "HSE06": 1.38, "DD-r²SCAN": 1.45, "HISS": 1.43, "r²SCAN": 1.38}]}, {"quantity": "the classical barrier to capturing an electron, in eV, where the level is in the gap and the curves give one under 2.5", "methods_and_checks": ["DFT, in supercells of 120 to 224 sites, with the screened hybrid HSE06, r²SCAN with 1/ε∞ of exact exchange (DD-r²SCAN), the middle-range hybrid HISS and plain r²SCAN. Each has its own band edges and its own curves, along the line between the two charges' minima. A small v is a vacancy. These missed their lab check: half of 16 in HSE06 were 0.12 to 2.3 eV where the measured activation energy is under 0.09, so a high one doesn't show that the real capture is slow."], "members": [{"member": "Y_Al", "note": "HSE06's is over 2.5."}, {"member": "Y_Al–v_Al", "note": "Its own record has further notes. HSE06's is over 2.5. In HSE06 the carrier moves to other atoms on the way to the conduction band, and the curves follow it."}, {"member": "Y_Al–v_O"}, {"member": "C_Al–Y_Al", "note": "Its own record has further notes. In C_Al–Y_Al(0), C has left its site."}, {"member": "C_O–Y_Al", "note": "Its own record has further notes. HSE06's, HISS's and r²SCAN's rest on an extended curve.", "HSE06": 0.0, "HISS": 0.01, "r²SCAN": 0.02}, {"member": "Y_Al–O_i", "note": "Its own record has further notes. HSE06's is over 2.5."}, {"member": "Mg_Al–Y_Al", "note": "HSE06's is over 2.5."}, {"member": "Si_Al–Y_Al", "note": "0 is never the stable charge. HSE06's, DD-r²SCAN's, HISS's and r²SCAN's rest on an extended curve."}, {"member": "Cl_O–Y_Al", "note": "0 is never the stable charge. HSE06's, DD-r²SCAN's and HISS's rest on an extended curve.", "DD-r²SCAN": 0.01, "HISS": 0.06}, {"member": "Ca_Al–Y_Al", "note": "Its own record has further notes. HSE06's is over 2.5."}, {"member": "Y_Al–Zn_Al", "note": "HSE06's is over 2.5."}, {"member": "Ga_Al–Y_Al", "note": "Its own record has further notes. HSE06's is over 2.5."}, {"member": "Ge_Al–Y_Al", "note": "0 is never the stable charge. HSE06's, DD-r²SCAN's, HISS's and r²SCAN's rest on an extended curve.", "HSE06": 0.0, "DD-r²SCAN": 0.07, "HISS": 0.02, "r²SCAN": 0.0}, {"member": "Y_Al–Y_Al", "note": "HSE06's is over 2.5."}, {"member": "Y_Al–Zr_Al"}, {"member": "La_Al–Y_Al", "note": "HSE06's is over 2.5."}, {"member": "Hf_Al–Y_Al", "note": "HSE06's, DD-r²SCAN's and r²SCAN's rest on an extended curve.", "HSE06": 0.02, "r²SCAN": 0.01}]}, {"quantity": "the classical barrier to capturing a hole, in eV, where the level is in the gap and the curves give one under 2.5", "methods_and_checks": ["DFT, in supercells of 120 to 224 sites, with the screened hybrid HSE06, r²SCAN with 1/ε∞ of exact exchange (DD-r²SCAN), the middle-range hybrid HISS and plain r²SCAN. Each has its own band edges and its own curves, along the line between the two charges' minima. A small v is a vacancy. These missed their lab check: half of 16 in HSE06 were 0.12 to 2.3 eV where the measured activation energy is under 0.09, so a high one doesn't show that the real capture is slow."], "members": [{"member": "Y_Al", "note": "HSE06's, DD-r²SCAN's and HISS's rest on an extended curve.", "DD-r²SCAN": 0.01}, {"member": "Y_Al–v_Al", "note": "Its own record has further notes. HSE06's, DD-r²SCAN's and HISS's rest on an extended curve.", "HSE06": 0.01, "DD-r²SCAN": 0.05, "HISS": 0.0, "r²SCAN": 0.03}, {"member": "Y_Al–v_O"}, {"member": "C_Al–Y_Al", "note": "Its own record has further notes. In C_Al–Y_Al(0), C has left its site."}, {"member": "C_O–Y_Al", "note": "Its own record has further notes. HSE06's is not found, as the level stops moving."}, {"member": "Y_Al–O_i", "note": "Its own record has further notes. DD-r²SCAN's, HISS's and r²SCAN's rest on an extended curve.", "HSE06": 0.0, "DD-r²SCAN": 0.09, "HISS": 0.0, "r²SCAN": 0.04}, {"member": "Mg_Al–Y_Al", "note": "HSE06's, DD-r²SCAN's and HISS's rest on an extended curve.", "DD-r²SCAN": 0.01, "HISS": 0.09}, {"member": "Si_Al–Y_Al", "note": "0 is never the stable charge. HSE06's is over 2.5."}, {"member": "Cl_O–Y_Al", "note": "0 is never the stable charge. HSE06's is over 2.5."}, {"member": "Ca_Al–Y_Al", "note": "Its own record has further notes. HSE06's, DD-r²SCAN's and HISS's rest on an extended curve.", "HSE06": 0.09, "DD-r²SCAN": 0.0, "HISS": 0.06}, {"member": "Y_Al–Zn_Al", "note": "In DD-r²SCAN the carrier moves to other atoms on the way to the valence band, and the curves follow it.", "HSE06": 0.02, "DD-r²SCAN": 0.07, "HISS": 0.0}, {"member": "Ga_Al–Y_Al", "note": "Its own record has further notes. HSE06's, DD-r²SCAN's and HISS's rest on an extended curve.", "DD-r²SCAN": 0.0, "HISS": 0.06}, {"member": "Ge_Al–Y_Al", "note": "0 is never the stable charge. HSE06's is over 2.5."}, {"member": "Y_Al–Y_Al", "note": "HSE06's, DD-r²SCAN's and HISS's rest on an extended curve.", "HSE06": 0.06, "DD-r²SCAN": 0.0, "HISS": 0.04}, {"member": "Y_Al–Zr_Al", "note": "HSE06's is over 2.5."}, {"member": "La_Al–Y_Al", "note": "DD-r²SCAN's and HISS's rest on an extended curve.", "HSE06": 0.0, "HISS": 0.0, "r²SCAN": 0.02}, {"member": "Hf_Al–Y_Al", "note": "HSE06's is over 2.5."}]}]}